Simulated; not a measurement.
{"formula": "Pd8Ge2Bi", "space_group": "C2/m", "property": "electric field gradients and quadrupole couplings", "method": {"name": "r²SCAN", "program": "our DFT code", "known_error": "In our tests on 74 crystals, 83 quadrupole couplings of various elements lay typically 10% from the measured ones, and within 25% four times in five, though small ones can be far off."}, "notes": ["The gradients are for atoms at rest. Vzz is the tensor's principal value of largest size. A coupling is the size of eQVzz/h, for the isotope's tabulated quadrupole moment Q (Stone, IAEA, INDC(NDS)-0833, 2021, and for Bi arXiv:2503.19488). A site's number counts its element's sites in the structure's order. The gradients are calculated with harder PAW data than usual, which can change the gradients at elements other than Bi by about a tenth.", "Spin–orbit coupling is left out, which can move the gradients at and beside Bi. In our tests it moved some heavy elements' by next to nothing, and Bi's in Bi₂Se₃ by over half."], "caution": "Some of these results are doubtful; see the notes after them.", "structure": {"cell": {"a": 14.952, "b": 3.935, "c": 6.463, "beta": 111.07}, "sites": [["Pd", "4i", 0.0954, 0, 0.4766], ["Pd", "4i", 0.177, 0, 0.9471], ["Pd", "4i", 0.3068, 0, 0.6984], ["Pd", "4i", 0.4647, 0, 0.2637], ["Ge", "4i", 0.3073, 0, 0.3128], ["Bi", "2a", 0, 0, 0]], "relaxed_in": "r²SCAN", "starting_structure": "a calculated one from the Alexandria database"}, "values": {"sites": {"Pd1": {"Vzz_1e21_V_per_m2": -3.08, "asymmetry": 0.71, "isotope": "105Pd", "quadrupole_coupling_size_MHz": 49.2, "highest_NQR_line_MHz": 13.6}, "Pd2": {"Vzz_1e21_V_per_m2": 1.83, "asymmetry": 0.52, "isotope": "105Pd", "quadrupole_coupling_size_MHz": 29.3, "highest_NQR_line_MHz": 8.38}, "Pd3": {"Vzz_1e21_V_per_m2": -2.66, "asymmetry": 0.82, "isotope": "105Pd", "quadrupole_coupling_size_MHz": 42.5, "highest_NQR_line_MHz": 11.6}, "Pd4": {"Vzz_1e21_V_per_m2": 6.02, "asymmetry": 0.32, "isotope": "105Pd", "quadrupole_coupling_size_MHz": 96.0, "highest_NQR_line_MHz": 28.3}, "Ge": {"Vzz_1e21_V_per_m2": -2.93, "asymmetry": 0.78, "isotope": "73Ge", "quadrupole_coupling_size_MHz": 13.9, "highest_NQR_line_MHz": 2.2}, "Bi": {"Vzz_1e21_V_per_m2": -32.1, "asymmetry": 0.43, "Vzz_axis": "at 46° to its shortest bond (to Pd)", "isotope": "209Bi", "quadrupole_coupling_size_MHz": 328, "highest_NQR_line_MHz": 53.8}}}, "ground_state": {"method": "r²SCAN", "program": "our DFT code", "energy_above_hull_meV_per_atom": 8, "magnetic_order": "none"}, "notes_on_the_results": {"notes": ["By Löwdin's projections, Bi's p orbital along the axis of Vzz holds 1.13 electrons, and the two across it 1.03 each on average. These counts move charge from anions to cations, so they compare only between sites with like neighbours, and to about 0.03 electron. In our tests an imbalance of under 0.2 electron followed the gradient poorly.", "The gradient at Pd1, Pd2, Pd3 and Pd4 is what is left of large parts that cancel. In our repeats of gradients over 0.3 × 10²¹ V/m² that passed our other checks, our DFT code's and VASP's sizes differed by over a quarter at 3 of 36 sites of Pd and 12 of 55 of Pt.", "At Pd1, Pd2, Pd3, Pd4 and Ge, a coarser mesh of k-points may change the gradient by up to a quarter, or by 0.04 × 10²¹ V/m² where it is small.", "Where the asymmetry is near 1, Vzz's sign and axis say little."]}, "run_times": {"this_property": ["Our DFT code, r²SCAN single point with electric field gradients, 2 runs (11 atoms, 800 eV cutoff): 45 s (512 k-points) and 77 s (1,080 k-points) on 16 vCPUs (AMD EPYC).", "Our DFT code, r²SCAN single point (11 atoms, 512 k-points): 24 s on 16 vCPUs (AMD EPYC).", "Together these used 39 vCPU-minutes."]}}